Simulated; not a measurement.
{"material": "amorphous SiO₂/largely crystalline HfO₂ with an oxide layer of 50% Ca and 50% La", "family": "dipole layers between amorphous silica and largely crystalline hafnia", "design": {"dopant": "Ca", "codopant": "La", "share": 50}, "added_cations_1e14_per_cm2": {"Ca": 3.63, "La": 3.63}, "method": "Learned potentials made this structure. NEP89 quenched the two films, and PET-MAD relaxed them, and then, with every mass set to 25 u, melted the middle of the stack at 5000 K, held it at 3200 K for 4.5 ps, cooled it to 1400 K in 9 ps and then to 100 K, and relaxed it. r²SCAN at 500 eV (PAW, Γ point, dipole correction) then relaxed it for up to 12 steps, towards 0.12 eV/Å. Atoms tagged 0 stayed where the potentials put them, and those tagged 2 moved as one body. The undoped stacks' and crystalline oxides' values were calculated beforehand in the DFT code, with the same PAW files. A threshold shift is the vacuum step of a blank, which is the same stack with a layer of HfO₂, less this stack's.", "check_against_measurements": "This method missed its check: for six elements, differences between mean shifts were 0.32 V off, where 0.25 was allowed and predicting no change gives 0.44. That supports a large change's direction, and not its size. The other quantities are unchecked. No measured shift was compared for Ca.", "limits": "There is no silicon channel, gate metal or fixed charge, and the layer was put at the interface by hand. The potentials have no explicit long-range electrostatics. PET-MAD's energies favour large dipoles more than r²SCAN's do, so it probably exaggerates differences between layers. The slab's free faces can set its gap. The melt's height is fixed by an assumed volume for each oxide, which the added thickness mostly repeats.", "note": "This is one small glass. Its step scatters from glass to glass by 0.6 to 1.2 V, depending on the layer, so only the mean of many is a prediction. A state's shares are as the DFT code divides it among the atoms, and another division would give other shares.", "zero_of_the_shifts": "The blank only adds HfO₂ to HfO₂, which should shift nothing, yet its vacuum step lies 0.26 ± 0.05 V from that of the stack with no layer, for an unknown cause. So the zero of these shifts is unsure by about that much, and those from the blank were mostly more negative than the measured ones.", "threshold_shift_of_all_cells_V": {"mean": -0.722, "standard_error": 0.076, "cells": 127, "mean_from_the_stack_with_no_layer": -0.454}, "r2SCAN": {"vacuum_step_hafnia_less_silica_eV": -0.511, "slab_gap_eV": 3.938, "highest_filled_state_shares": {"O": 0.95, "Si": 0.0, "Hf": 0.03, "Ca": 0.01, "La": 0.01}, "lowest_empty_state_shares": {"O": 0.64, "Si": 0.3, "Hf": 0.01, "Ca": 0.02, "La": 0.03}, "threshold_shift_V": -0.858, "largest_force_left_eV_per_angstrom": 0.533, "dopants": {"Ca": {"effective_coordination_number": 5.43, "oxygen_bond_angstrom": 2.395, "share_of_its_oxygens_on_Si": 0.4, "share_of_its_oxygens_on_Hf": 0.6}, "La": {"effective_coordination_number": 4.8, "oxygen_bond_angstrom": 2.395, "share_of_its_oxygens_on_Si": 0.19, "share_of_its_oxygens_on_Hf": 0.75}}, "Si_O_Si_bridges": 42, "oxygens_on_one_Si": 12, "O_O_bonds": 0}, "structure_from_the_learned_potentials": {"cell_angstrom": [10.5, 10.5, 29.0], "elements": "O O Si O O O O Si Si O O Si O O O Si O O Si Si Si O O Si O O O Si O O Si Si O O O O O Si Si O O O Si Si O O Si O O Si O O O O O O O O O Si O Si Si O O O O Si Si O O Si Hf O O O Hf Hf O O O Hf O Hf O Hf Hf O O Hf Hf O O O O Hf O O O O Hf Hf O Hf Hf O O O O O O O O O Hf Hf Hf Hf O O O O O Hf O O Hf O O O O Hf O O O Hf Hf O O O Hf O O O Ca O La La La Ca O O O O Ca O La O O Ca O O", "tags": "100010111010110001101101111100110011101101010001000101011110010100001000112212121111212222222122211212122112112211121222122111111112122211221221111111111111111111", "positions_angstrom": [[7.779, 2.565, 12.621], [0.514, 7.755, 8.068], [7.578, 5.099, 6.106], [5.448, 2.96, 7.46], [8.456, 8.518, 12.06], [6.96, 9.418, 5.889], [8.418, 6.038, 12.092], [7.478, 3.276, 11.231], [3.507, 10.447, 9.529], [1.35, 4.02, 5.522], [9.842, 5.856, 15.789], [0.034, 3.964, 6.506], [3.126, 0.276, 11.069], [4.345, 7.479, 15.023], [3.249, 5.728, 5.752], [6.077, 6.374, 8.36], [7.47, 6.648, 5.532], [9.767, 6.244, 9.725], [2.779, 1.607, 12.024], [3.808, 7.034, 6.516], [4.515, 3.983, 11.231], [6.116, 4.198, 11.517], [5.039, 7.69, 5.687], [8.079, 0.179, 14.986], [0.549, 5.291, 11.77], [7.219, 2.307, 9.901], [4.438, 9.011, 9.829], [5.669, 8.265, 10.645], [6.71, 7.757, 7.793], [0.316, 5.029, 7.698], [7.914, 0.925, 9.363], [1.669, 8.814, 18.942], [4.504, 6.445, 7.89], [2.979, 3.756, 7.593], [9.691, 0.386, 14.756], [2.285, 7.434, 18.321], [8.895, 3.979, 10.781], [4.164, 3.02, 8.417], [9.539, 5.428, 11.096], [6.389, 9.705, 11.013], [4.05, 3.232, 5.269], [1.883, 6.11, 9.676], [5.555, 2.891, 5.854], [7.56, 7.291, 12.682], [9.461, 0.794, 8.7], [3.743, 1.508, 8.826], [9.966, 0.881, 7.17], [8.513, 0.372, 10.839], [0.534, 10.145, 6.858], [2.902, 4.169, 6.002], [2.411, 9.718, 8.597], [5.964, 7.591, 12.186], [6.595, 4.036, 5.342], [4.189, 2.539, 11.911], [0.008, 2.388, 6.894], [7.613, 7.267, 14.249], [7.475, 0.019, 13.392], [6.066, 6.822, 9.927], [2.165, 7.209, 12.298], [0.559, 6.25, 8.708], [9.084, 4.483, 5.94], [7.74, 9.941, 11.898], [1.488, 8.949, 7.512], [4.463, 3.986, 9.638], [8.576, 0.774, 6.36], [6.12, 1.372, 5.679], [6.996, 5.216, 7.641], [7.029, 0.372, 6.615], [2.034, 5.97, 11.304], [2.605, 8.134, 6.626], [6.599, 0.377, 8.239], [6.583, 7.89, 6.168], [1.371, 1.952, 18.348], [4.352, 0.638, 17.426], [6.382, 5.488, 23.723], [1.463, 0.24, 21.917], [4.253, 3.716, 19.579], [2.574, 8.987, 22.199], [7.634, 9.417, 15.902], [9.24, 3.738, 21.718], [5.323, 4.004, 17.865], [8.509, 7.302, 16.054], [7.99, 3.745, 18.125], [9.374, 3.737, 19.55], [3.94, 1.99, 23.687], [9.177, 7.311, 19.629], [10.487, 0.236, 23.304], [3.993, 0.24, 21.723], [9.188, 1.989, 23.678], [2.577, 1.989, 22.208], [7.824, 5.487, 22.195], [9.187, 5.492, 23.674], [6.383, 8.983, 23.723], [2.731, 1.758, 19.983], [1.131, 1.988, 23.731], [5.238, 0.234, 23.308], [3.99, 3.737, 21.724], [2.699, 3.552, 18.254], [7.165, 5.512, 16.274], [6.709, 3.735, 21.916], [4.18, 7.156, 19.519], [5.237, 7.235, 23.301], [5.059, 6.712, 17.746], [5.238, 3.736, 23.309], [7.826, 1.987, 22.201], [8.06, 5.499, 20.062], [0.189, 3.65, 17.888], [1.46, 3.738, 21.918], [2.805, 5.465, 19.936], [2.288, 5.432, 16.288], [9.237, 7.236, 21.712], [6.71, 0.236, 21.914], [10.46, 5.741, 19.27], [2.239, 9.682, 15.329], [3.433, 1.183, 15.544], [10.485, 3.737, 23.306], [0.525, 10.19, 16.2], [2.574, 5.489, 22.201], [1.13, 5.49, 23.725], [9.242, 0.241, 21.716], [8.175, 9.115, 20.076], [3.988, 7.235, 21.717], [6.382, 1.984, 23.727], [4.168, 0.311, 19.482], [8.066, 1.892, 20.0], [7.447, 1.584, 15.531], [9.266, 0.356, 19.631], [5.299, 1.931, 19.642], [1.594, 1.611, 16.338], [1.451, 2.316, 11.604], [4.893, 10.413, 14.789], [10.485, 7.237, 23.298], [1.83, 10.192, 18.105], [1.457, 7.238, 21.906], [3.94, 8.985, 23.673], [7.824, 8.986, 22.193], [6.728, 5.451, 18.307], [9.928, 0.688, 17.758], [6.708, 7.237, 21.906], [1.132, 8.984, 23.723], [1.635, 5.292, 18.151], [9.189, 8.988, 23.669], [3.938, 5.49, 23.679], [0.073, 2.013, 19.911], [5.871, 1.843, 13.742], [10.498, 3.711, 14.279], [8.95, 3.713, 15.907], [5.285, 8.845, 16.576], [1.088, 5.63, 14.417], [4.612, 5.235, 15.915], [7.96, 7.231, 18.035], [0.145, 8.77, 19.464], [4.484, 2.817, 15.237], [5.058, 8.997, 19.129], [10.124, 2.118, 12.801], [2.756, 9.034, 20.144], [3.5, 8.881, 13.544], [10.175, 8.428, 16.37], [5.36, 5.501, 19.947], [6.302, 2.067, 17.581], [2.828, 1.018, 13.515], [3.351, 5.03, 11.7]]}, "structure_after_r2SCAN": {"cell_angstrom": [10.5, 10.5, 29.0], "elements": "O O Si O O O O Si Si O O Si O O O Si O O Si Si Si O O Si O O O Si O O Si Si O O O O O Si Si O O O Si Si O O Si O O Si O O O O O O O O O Si O Si Si O O O O Si Si O O Si Hf O O O Hf Hf O O O Hf O Hf O Hf Hf O O Hf Hf O O O O Hf O O O O Hf Hf O Hf Hf O O O O O O O O O Hf Hf Hf Hf O O O O O Hf O O Hf O O O O Hf O O O Hf Hf O O O Hf O O O Ca O La La La Ca O O O O Ca O La O O Ca O O", "tags": "100010111010110001101101111100110011101101010001000101011110010100001000112212121111212222222122211212122112112211121222122111111112122211221221111111111111111111", "positions_angstrom": [[7.705, 2.641, 12.812], [0.514, 7.755, 8.068], [7.578, 5.099, 6.106], [5.448, 2.96, 7.46], [8.697, 8.643, 12.281], [6.96, 9.418, 5.889], [8.256, 6.203, 11.689], [7.348, 3.153, 11.35], [3.475, 10.511, 9.521], [1.35, 4.02, 5.522], [9.425, 5.787, 16.315], [0.034, 3.964, 6.506], [2.876, 0.268, 11.007], [3.972, 7.509, 14.692], [3.249, 5.728, 5.752], [6.077, 6.374, 8.36], [7.47, 6.648, 5.532], [9.69, 6.191, 9.584], [2.442, 1.687, 11.802], [3.808, 7.034, 6.516], [4.37, 3.913, 11.234], [5.95, 4.049, 11.639], [5.039, 7.69, 5.687], [7.638, 0.097, 14.774], [0.352, 5.175, 11.652], [7.069, 2.039, 10.138], [4.668, 9.351, 9.923], [5.96, 8.485, 10.407], [6.71, 7.757, 7.793], [0.316, 5.029, 7.698], [7.915, 0.735, 9.512], [0.982, 8.654, 18.591], [4.504, 6.445, 7.89], [2.979, 3.756, 7.593], [9.232, 0.353, 14.512], [1.558, 7.284, 17.946], [8.66, 3.934, 10.732], [4.164, 3.02, 8.417], [9.388, 5.365, 10.927], [7.18, 9.663, 10.389], [4.05, 3.232, 5.269], [1.839, 6.092, 9.7], [5.555, 2.891, 5.854], [7.642, 7.413, 12.53], [9.461, 0.794, 8.7], [3.743, 1.508, 8.826], [9.966, 0.881, 7.17], [8.858, 0.612, 11.077], [0.534, 10.145, 6.858], [2.902, 4.169, 6.002], [2.411, 9.718, 8.597], [6.189, 8.068, 11.993], [6.595, 4.036, 5.342], [3.951, 2.453, 11.822], [0.008, 2.388, 6.894], [7.646, 6.902, 14.007], [7.076, -0.022, 13.144], [6.049, 6.91, 9.902], [1.868, 7.094, 12.292], [0.559, 6.25, 8.708], [9.084, 4.483, 5.94], [8.004, 10.032, 11.884], [1.488, 8.949, 7.512], [4.464, 3.986, 9.637], [8.576, 0.774, 6.36], [6.12, 1.372, 5.679], [6.996, 5.216, 7.641], [7.029, 0.372, 6.615], [1.861, 5.832, 11.323], [2.605, 8.134, 6.626], [6.599, 0.377, 8.239], [6.583, 7.89, 6.168], [0.644, 1.831, 18.038], [3.782, 0.542, 17.117], [5.622, 5.353, 23.399], [0.703, 0.105, 21.593], [3.493, 3.643, 19.243], [1.814, 8.852, 21.875], [7.188, 9.249, 15.586], [8.48, 3.603, 21.395], [4.647, 3.909, 17.566], [8.027, 7.227, 15.937], [7.309, 3.69, 17.781], [8.664, 3.628, 19.236], [3.18, 1.855, 23.363], [8.494, 7.149, 19.363], [9.728, 0.101, 22.98], [3.233, 0.105, 21.399], [8.429, 1.854, 23.354], [1.817, 1.854, 21.884], [7.064, 5.352, 21.871], [8.427, 5.357, 23.35], [5.624, 8.848, 23.4], [1.96, 1.619, 19.651], [0.371, 1.853, 23.407], [4.479, 0.099, 22.984], [3.231, 3.602, 21.4], [1.951, 3.458, 17.905], [6.586, 5.52, 15.972], [5.95, 3.6, 21.592], [3.428, 7.02, 19.198], [4.477, 7.099, 22.978], [4.384, 6.642, 17.431], [4.478, 3.6, 22.985], [7.066, 1.851, 21.877], [7.304, 5.38, 19.742], [-0.541, 3.462, 17.576], [0.7, 3.602, 21.594], [2.057, 5.349, 19.577], [1.71, 5.399, 15.952], [8.478, 7.101, 21.388], [5.95, 0.101, 21.59], [9.75, 5.518, 19.113], [1.806, 9.636, 14.99], [2.924, 1.196, 15.276], [9.725, 3.602, 22.983], [0.072, 10.067, 15.862], [1.814, 5.354, 21.877], [0.37, 5.355, 23.401], [8.482, 0.106, 21.392], [7.488, 8.976, 19.776], [3.228, 7.1, 21.393], [5.623, 1.849, 23.404], [3.422, 0.203, 19.167], [7.299, 1.721, 19.594], [6.953, 1.418, 15.421], [8.556, 0.221, 19.31], [4.515, 1.842, 19.376], [1.017, 1.49, 16.035], [1.296, 2.519, 11.138], [4.38, 10.504, 14.428], [9.725, 7.102, 22.975], [1.266, 10.027, 17.774], [0.697, 7.103, 21.583], [3.18, 8.85, 23.35], [7.064, 8.851, 21.869], [6.026, 5.367, 18.003], [9.366, 0.433, 17.456], [5.948, 7.102, 21.582], [0.372, 8.849, 23.4], [0.809, 5.168, 17.739], [8.429, 8.853, 23.345], [3.179, 5.355, 23.355], [-0.679, 1.877, 19.605], [5.545, 1.854, 13.625], [9.97, 4.154, 14.081], [8.335, 3.747, 15.542], [4.76, 8.786, 16.364], [0.366, 6.225, 14.406], [3.971, 5.172, 15.595], [7.235, 7.224, 17.796], [-0.568, 8.584, 19.015], [4.007, 2.797, 14.963], [4.315, 8.892, 18.855], [10.162, 2.344, 12.715], [2.004, 8.855, 19.832], [3.124, 8.938, 13.232], [9.816, 8.217, 15.637], [4.624, 5.403, 19.633], [5.757, 1.977, 17.469], [2.064, 1.227, 13.295], [3.23, 4.976, 11.697]]}, "run_times": ["melt and quench of 2 cells with the learned potential PET-MAD, 64 runs (162 atoms): 2,109 to 5,651 s each on 4 vCPUs (AMD EPYC, Intel Xeon).", "r²SCAN relaxation, 128 runs (162 atoms): 99 to 1,797 s each on 16 vCPUs (AMD EPYC, Intel Xeon).", "HSE06 single point, 4 runs (162 atoms): 420 to 709 s each on 16 vCPUs (AMD EPYC)."]}